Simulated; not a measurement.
{"formula": "MnNi4Pt7", "space_group": "P-1", "property": "relaxed structure and formation energy", "method": {"name": "r²SCAN", "program": "dft", "known_error": "On magnetic metals in our tests, it missed measured formation enthalpies by 0.08 eV per atom and volumes by 2% on average. Its competing phases and elements may have used any of our builds. Put on one zero, their energies agreed within 0.13 meV per atom in nine of ten, but about one magnetic run in fifty ended in another state."}, "notes": ["A learned potential took the relaxation's first steps, and DFT finished it. No distortion of lower symmetry was looked for, except any that an order of spins or orbitals brings, so the crystal may be unstable against one.", "The values with spin–orbit coupling rest on a further run, with no atom moved and the spins started along c. All the others leave it out.", "The hull is built from a list of measured and predicted phases of these elements, in the same method. Most of those were relaxed by a learned potential and then loosely by DFT, which in a few left the potential's cell as it was.", "In our tests the cohesive energies of 22 transition metals missed by 0.4 eV per atom on average, and a compound carries its elements' errors in proportion.", "The states at the Fermi level are averaged over about 0.1 eV.", "A label such as Ni1 counts that element's sites, in the structure's order.", "The formation energy is relative to antiferromagnetic δ-Mn (lower in r²SCAN than its usual form), ferromagnetic fcc Ni and fcc Pt.", "Our list of phases has no other structure of this formula, so none was compared.", "r²SCAN can give a metal moments that are too large, or that the real one lacks, and can choose the wrong order."], "structure": {"cell": {"a": 4.709, "b": 5.364, "c": 7.103, "alpha": 78.04, "beta": 71.48, "gamma": 89.36}, "sites": [["Mn", "1a", 0, 0, 0], ["Ni", "2i", 0.1665, 0.4157, 0.3347], ["Ni", "2i", 0.3426, 0.8351, 0.6637], ["Pt", "1c", 0, 0.5, 0], ["Pt", "2i", 0.168, 0.9154, 0.3424], ["Pt", "2i", 0.3222, 0.3358, 0.6628], ["Pt", "2i", 0.493, 0.7486, 0.9969]], "relaxed_in": "r²SCAN", "before_relaxation": {"source": "a calculated one from the Alexandria database", "space_group": "P-1", "cell": {"a": 4.745, "b": 5.392, "c": 7.148, "alpha": 78.24, "beta": 71.49, "gamma": 89.36}, "sites": [["Mn", "1a", 0, 0, 0], ["Ni", "2i", 0.1681, 0.4165, 0.3357], ["Ni", "2i", 0.341, 0.8333, 0.6641], ["Pt", "1c", 0, 0.5, 0], ["Pt", "2i", 0.1654, 0.9171, 0.3404], ["Pt", "2i", 0.3237, 0.3342, 0.664], ["Pt", "2i", 0.4944, 0.7501, 0.9965]]}}, "values": {"formation_energy_eV_per_atom": -0.193, "energy_above_hull_meV_per_atom": 67, "cohesive_energy_eV_per_atom": 5.33, "band_gap_eV": 0.0, "states_at_fermi_level_per_eV_per_atom": 0.89, "unenhanced_sommerfeld_coefficient_mJ_per_K2_per_mol_of_atoms": 2.11, "density_g_per_cm3": 16.54, "volume_Å3_per_atom": 13.84, "magnetic_order": "ferromagnetic", "kind_of_order_is_decided_in_this_method": true, "net_moment_μB_per_formula_unit": 9.92, "formation_energy_with_spin_orbit_eV_per_atom": -0.184, "band_gap_with_spin_orbit_eV": 0.0, "states_at_fermi_level_with_spin_orbit_per_eV_per_atom": 0.91, "dimensions_of_bonding": 3, "is_polar": false, "nearest_neighbours_Å": {"Ni–Pt": 2.61, "Pt–Pt": 2.63, "Mn–Pt": 2.67}, "neighbours": {"Mn": "10 Pt at 2.67 to 2.76 Å and 2 Ni at 2.74 Å [cuboctahedron]", "Ni1": "9 Pt at 2.61 to 2.77 Å and 3 Ni (1 at 2.66, 1 at 2.70 and 1 at 2.76 Å) [cuboctahedron]", "Ni2": "8 Pt at 2.62 to 2.75 Å, 3 Ni (1 at 2.63, 1 at 2.66 and 1 at 2.76 Å) and 1 Mn at 2.74 Å [cuboctahedron]", "Pt1": "6 Pt (2 at 2.68, 2 at 2.71 and 2 at 2.73 Å), 2 Mn at 2.68 Å and 4 Ni (2 at 2.68 and 2 at 2.72 Å) [cuboctahedron]", "Pt2 and Pt3": "6 Ni at 2.61 to 2.77 Å, 5 Pt at 2.63 to 2.77 Å and 1 Mn at 2.69 to 2.74 Å [cuboctahedron]", "Pt4": "3 Ni (1 at 2.63, 1 at 2.69 and 1 at 2.71 Å), 7 Pt at 2.66 to 2.77 Å and 2 Mn at 2.67 and 2.76 Å [cuboctahedron]"}, "lowest_mixture_of_other_formulas": [{"formula": "NiPt", "space_group": "P4/mmm", "share_of_atoms": 0.667, "formation_energy_eV_per_atom": -0.132, "structure_is_from": "the Materials Project"}, {"formula": "MnPt3", "space_group": "Pm-3m", "share_of_atoms": 0.333, "formation_energy_eV_per_atom": -0.515, "structure_is_from": "the Materials Project"}], "energy_above_that_mixture_meV_per_atom": 67}, "run_times": {"relaxation_and_ground_state": ["The learned potential PET-OMat, first guess at the structure, which DFT may not use (12 atoms): 7 s on 4 vCPUs (AMD EPYC).", "r²SCAN single point (12 atoms, 72 k-points, spin-polarised): 76 s on 4 vCPUs (Intel Xeon).", "r²SCAN single point, 18 runs (spin-polarised): from 16 s (12 atoms, 324 k-points, light settings) to 9.0 min (48 atoms, 140 k-points) on 16 vCPUs, summing to 32 min.", "r²SCAN relaxation, 5 runs (spin-polarised): from 60 s (12 atoms, 540 k-points, 4 steps) to 4.8 min (48 atoms, 60 k-points, 5 steps) on 16 vCPUs, summing to 13 min.", "r²SCAN single point with band energies, 2 runs (12 atoms, 540 k-points, bands at 290 k-points, spin-polarised): 68 s to 1.7 min each on 16 vCPUs.", "r²SCAN single point with density of states (12 atoms, 128 k-points, 1,024-point k-mesh for the density of states, spin-polarised): 26 s on 16 vCPUs (AMD EPYC).", "r²SCAN+SOC single point with density of states (12 atoms, 128 k-points, 1,024-point k-mesh for the density of states): 6.2 min on 16 vCPUs (Intel Xeon).", "Together these used 15 vCPU-hours."]}}